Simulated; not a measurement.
{"property": "core-level binding energies and their shifts (XPS)", "surface": "hydroxylated wurtzite ZnO(10-10), with 3.0 terminal OH, 3.0 bridging OH and 3.0 H₂O per nm²", "species": "What this step leaves on the surface.", "step": "First ligand exchange, on hydroxylated wurtzite ZnO(10-10), with 3.0 terminal OH, 3.0 bridging OH and 3.0 H₂O per nm²: ZrCl₄ binds at O–H and loses Cl as HCl", "equation": "O–H* + ZrCl₄ → O–ZrCl₃* + HCl", "notation": "A star marks what is bound to the surface.", "molecules": ["ZrCl₄, zirconium tetrachloride", "HCl, hydrogen chloride"], "structure_from": "r²SCAN+rVV10 in our DFT code relaxed it, after a search with a learned potential. In that functional the step's energy is -1.15 eV, where a negative one is downhill. That doesn't show that the step occurs, and the product may have lower forms.", "series": ["Core levels after a step on several surfaces: ZrCl₄ binds at X–H and loses Cl as HCl, changing the surface", "Core levels after a step on hydroxylated wurtzite ZnO(10-10), with 3.0 terminal OH, 3.0 bridging OH and 3.0 H₂O per nm²: MCl₄ binds at O–H and loses Cl as HCl, changing the central atom M", "Core levels after a step on hydroxylated wurtzite ZnO(10-10), with 3.0 terminal OH, 3.0 bridging OH and 3.0 H₂O per nm²: ZrL₄ binds at O–H and loses L as HL, changing the ligand L"], "slab": "The slab was cut from the bulk crystal, with 4 bilayers, of which the lowest 2 are held. Water was partly split on it, at places that were sought with the learned potential PET-MAD and ranked in r²SCAN+rVV10. Its back has the same ending, which is held too. Here its cell has 80 O, 64 Zn, 31 H, Zr and 3 Cl in all, on 1.34 nm², which makes 0.75 of the added species per nm².", "definition": "A binding energy is the energy that takes one electron out of that atom's core shell, with the other electrons relaxed and the nuclei held, as in the main line of an X-ray photoelectron spectrum (XPS). It counts from the clean face's vacuum level, with the substrate's own lines held where they are on the clean face, as spectra are aligned in practice. A measured spectrum counts from the sample's Fermi level, and so lies several eV lower, so it's the distances between the lines here, the substrate's included, that compare with one. A shift is this line less the other, so that a positive one is a higher binding energy. Its initial-state part is the change in the depth of the shell's Kohn–Sham level without a hole, and its final-state part is the rest, which is negative where the hole is better screened. Satellites, multiplets and vibrations are left out.", "method": "Plane-wave PAW DFT in VASP 6.6.1, in r²SCAN, HSE06 and PBEsol, all on that one structure, with a cutoff of 450 eV, real-space projectors, Gaussian smearing of 0.05 eV, the Γ point, and the Coulomb kernel cut off across the vacuum. The PAW files are O, Zn, H, Zr_sv and Cl_GW. Each energy is the difference of two self-consistent total energies, with and without the hole (ΔSCF). The hole is spherical and has no spin, and the rest of the core is frozen. The runs have no spin. The electron leaves the slab. Our own classical correction turns the thin slab, with a hole in every cell, into a thick solid with one hole. It treats the hole as a charge in a layered dielectric (after Komsa and Pasquarello, Phys. Rev. Lett. 110, 095505, 2013), whose permittivity is the slab's own answer to a field in r²SCAN. With a hole the bands' fillings are held, with few or no empty bands, so VASP's warnings of too few bands and of their order are expected. The energy is minimised until a step gains under 3 meV, or for at most 16 steps (twice, if those still gain over 30), in PBEsol from the ground state's orbitals, and then in each other functional from the last one's. That aims at the state which grows out of the ground state, though where the hole pulls an empty level down, electrons can drift into it. Charges are Bader's, from critic2, and count the hole's own. They're only a rough guide to a shift, since a hole makes its atom's basin swell, and the border between two atoms of one element moves easily. So a species' gain of Bader electrons overstates what the hole draws from the slab, most of all where its atom is bonded to the surface. A bond here is a distance within about 0.4 Å of the sum of two covalent radii.", "scale": "The calculation gives only differences, so each functional is made to match one measured line of each element, which no shift depends on: Zr 3d5/2 at 178.8 eV from the Fermi level in zirconium (as given by the X-Ray Data Booklet), with HSE06 made to match r²SCAN on ZrCl4 gas instead; Cl 2p3/2 at 207.39 eV in HCl gas (as given by Beach, 1985); O 1s at 539.9 eV in H2O gas (as given by Ozaki et al., 2016); Zn 2p3/2 at 1021.8 eV from the Fermi level in zinc (as given by the X-Ray Data Booklet), with HSE06 made to match r²SCAN on ZnMe2 gas instead. ", "known_errors": "Our lab check was on OH, water and small molecules on oxides, half of them on TiO₂. r²SCAN missed 14 measured shifts between two lines of one element in one sample by 0.30 eV on average, or 11% of their mean size (HSE06 by 0.31 eV and PBEsol by 0.29 eV), and by 1.1 at most, and had the right sign in 14 of the 14 of 0.2 eV or more. It missed 4 distances between lines of unlike elements by 0.34 eV on average, or 0.16% (HSE06 by 0.26 eV and PBEsol by 0.53 eV), and by 0.5 at most. That met our own marks. It had no case like this one, with such a species on this sort of substrate, so these values' errors may be larger. A transition metal's own line in a compound is less sure: r²SCAN missed 6 measured shifts of Ti, Cr, Fe and Co between gases by 0.45 eV on average, or 18% (HSE06 by 0.30 eV). The scale of Zr and Zn is set in a metallic crystal, and carries over to other materials less well. On such scales r²SCAN's binding energies of gases were off from measurements by -0.1 to +0.1 eV for Sn, -1.2 to -0.3 eV for Ti, -1.1 to -0.3 eV for Cr, +0.3 to +0.4 eV for Fe and +0.2 to +0.9 eV for Co (at most 0.3%), and no other element was tested. A distance between such a line and another element's has that error too, and shifts between like compounds should be surer. On the molecules by which we chose the PAW files, r²SCAN's shifts differed on average from those of all-electron PySCF, whose whole core relaxes, by 0.05 eV for Zr (2%; 4 molecules; 0.05 eV in the final-state part alone), 0.09 eV for Cl (3%; 7 molecules; 0.03 eV in the final-state part alone), 0.03 eV for O (2%; 8 molecules; 0.05 eV in the final-state part alone) and 0.14 eV for Zn (6%; 3 molecules; 0.29 eV in the final-state part alone). In tests on a few insulators and semiconductors, a line moved by 0.03 eV on average and 0.16 at most with the holes twice as far apart, at the same coverage (21 holes, in PBEsol); by 0.03 eV on average and 0.10 at most with a thicker slab (9 holes, in PBEsol); by 0.01 eV on average and 0.08 at most with a finer k-mesh (15 holes, in PBEsol); by 0.03 eV on average and 0.13 at most with a cutoff of 600 eV and exact projectors (9 holes, in r²SCAN). Between our thin slabs of one compound, the distance of the substrate's own lines from each other varies by up to about 0.4 eV (0.7 in SrTiO₃). No shift of a surface species from a free molecule was checked against measurements, and such a one also has the error of the face's vacuum level. The lines are for this coverage, and include the field of the species in the other cells. In three PBEsol tests outside metals, a quarter of the coverage moved a line by 0.14 to 0.37 eV, or 14 to 27% of the species' change to the vacuum level. A line also depends on its structure: bonds 0.02 Å shorter moved one molecule's Hf 4f by 0.22 eV.", "doubts_on_the_structure": ["Each line's atom is described by its bonds in the structure that was used."], "substrate": {"about": "Its own lines are of a hole on one atom near the clean slab's middle, which is only 6 Å under its outermost atoms, moved by their initial-state shifts to the mean of that element's atoms there.", "binding_energy_eV": {"Zn 2p3/2": {"r²SCAN": 1025.69, "HSE06": 1025.85, "PBEsol": 1025.55}, "O 1s": {"r²SCAN": 534.95, "HSE06": 534.95, "PBEsol": 535.05}}, "electronic_permittivity_in_the_slab's_middle_in_r²SCAN": 4.3, "change_of_the_vacuum_level_from_the_clean_face's_in_r²SCAN_eV": 1.13}, "lines": [{"line": "Zr 3d5/2", "atom": "Zr1", "which_is": "Zr in Cl3Zr, bonded to 3 Cl, and to 3 O of the surface", "atoms_like_it_with_itself": 1, "bond_lengths_ang": {"Cl": [2.39, 2.45, 2.49], "surface O": [2.03, 2.23, 2.25]}, "height_over_the_clean_face's_outermost_heavy_atom_ang": 0.6, "doubt": "Its energy was slow to settle, probably as electrons drifted into a level that the hole pulls down. So every functional's value may include some or all of that transfer, and a measured line may be split, or lie higher. ", "binding_energy_eV": {"r²SCAN": 186.88, "HSE06": 187.03, "PBEsol": 186.39}, "shifts": [{"from": "free ZrCl4's Zr bonded to 4 Cl", "eV": {"r²SCAN": -2.47, "HSE06": -2.32, "PBEsol": -2.56}, "initial-state_part_in_r²SCAN_eV": -1.3, "final-state_part_in_r²SCAN_eV": -1.17}], "in_r²SCAN": {"bader_charge_without_and_with_the_hole_e": [2.56, 2.52], "species'_gain_of_bader_electrons_with_the_hole": 0.5, "correction_for_the_hole's_images_already_included_eV": 2.91}}, {"line": "Cl 2p3/2", "atom": "Cl2", "which_is": "Cl in Cl3Zr, bonded to Zr", "atoms_like_it_with_itself": 3, "bond_lengths_ang": {"Zr": [2.49]}, "hydrogen_bonds": ["accepted from O, 2.32 Å from the H"], "height_over_the_clean_face's_outermost_heavy_atom_ang": 1.0, "binding_energy_eV": {"r²SCAN": 203.01, "HSE06": 203.09, "PBEsol": 202.98}, "shifts": [{"from": "free ZrCl4's Cl bonded to Zr", "eV": {"r²SCAN": -2.98, "HSE06": -2.93, "PBEsol": -3.03}, "initial-state_part_in_r²SCAN_eV": -1.84, "final-state_part_in_r²SCAN_eV": -1.14}], "in_r²SCAN": {"bader_charge_without_and_with_the_hole_e": [-0.7, 0.02], "species'_gain_of_bader_electrons_with_the_hole": 0.22, "range_of_the_like_atoms'_initial-state_shifts_from_this_one_eV": [-0.32, 0.05], "correction_for_the_hole's_images_already_included_eV": 2.92}}, {"line": "O 1s", "atom": "O3", "which_is": "surface O bonded to H and Zn, and to Zr of the species", "atoms_like_it_with_itself": 2, "bond_lengths_ang": {"H": [1.0], "Zn": [1.97], "species Zr": [2.03]}, "hydrogen_bonds": ["donated to O, 1.73 Å from the H"], "height_over_the_clean_face's_outermost_heavy_atom_ang": 0.0, "binding_energy_eV": {"r²SCAN": 535.93, "HSE06": 535.97, "PBEsol": 535.89}, "shifts": [{"from": "the substrate's own line", "eV": {"r²SCAN": 0.98, "HSE06": 1.02, "PBEsol": 0.84}, "initial-state_part_in_r²SCAN_eV": 0.07, "final-state_part_in_r²SCAN_eV": 0.91}], "in_r²SCAN": {"bader_charge_without_and_with_the_hole_e": [-1.33, -0.85], "range_of_the_like_atoms'_initial-state_shifts_from_this_one_eV": [0.0, 0.32], "correction_for_the_hole's_images_already_included_eV": 2.83}}, {"line": "O 1s", "atom": "O4", "which_is": "surface O bonded to 3 Zn, and to Zr of the species", "atoms_like_it_with_itself": 1, "bond_lengths_ang": {"Zn": [1.97, 1.99, 2.02], "species Zr": [2.23]}, "height_over_the_clean_face's_outermost_heavy_atom_ang": -1.4, "binding_energy_eV": {"r²SCAN": 535.27, "HSE06": 535.31, "PBEsol": 535.32}, "shifts": [{"from": "the substrate's own line", "eV": {"r²SCAN": 0.31, "HSE06": 0.36, "PBEsol": 0.28}, "initial-state_part_in_r²SCAN_eV": 0.29, "final-state_part_in_r²SCAN_eV": 0.02}], "in_r²SCAN": {"bader_charge_without_and_with_the_hole_e": [-1.29, -0.82], "correction_for_the_hole's_images_already_included_eV": 2.71}}], "agreement_of_the_functionals": {"shifts_whose_sign_they_agree_on": 4, "shifts_whose_sign_they_disagree_on": 0, "their_mean_span": "0.15 eV, or 9% of the shifts' mean size"}, "clean_face's_top_atoms'_binding_energies_in_r²SCAN_eV": ["O bonded to H and Zn, 0.0 Å deep: 536.17", "O bonded to 2 H and Zn, 0.0 Å deep: 537.30", "O bonded to H and 3 Zn, 1.6 Å deep: 536.60", "O bonded to 3 Zn, 1.6 Å deep: 534.72", "O bonded to 4 Zn, 2.6 Å deep: 534.95"], "structure": {"about": "In Å, with z along the outward normal. The atoms with lines are numbered, and the rest of the species and the slab's nearest atoms follow.", "cell_ang": [[12.903, 0.0, 0.0], [0.0, 10.392, 0.0], [0.0, 0.0, 27.0]], "atoms": ["Zr1 0.00 0.00 0.00", "Cl2 -1.75 -1.72 0.42", "O3 1.11 1.57 -0.63", "O4 0.32 -0.83 -2.04", "Cl -0.29 0.88 2.21", "Cl 1.96 -1.38 0.52", "H 2.10 1.54 -0.52", "Zn -1.15 -0.27 -3.23", "Zn 0.55 2.44 -2.31", "Zn 0.39 -2.82 -2.12", "Zn 1.93 -0.22 -3.08", "O -1.76 1.23 -0.66", "H -2.73 -0.69 -1.41", "H 3.62 -0.54 -1.30", "H -2.20 1.41 0.18", "H -0.78 -4.13 -0.38", "O 3.83 1.57 -0.51", "O 2.16 1.72 -3.24", "H -3.12 -4.17 0.07", "H 3.45 -3.81 0.14", "H 3.84 2.17 0.24", "O -2.61 -4.35 -0.73", "O -2.82 -1.00 -2.33", "Zn -2.78 -3.02 -2.13", "O -1.03 1.69 -3.26", "Zn 3.74 2.36 -2.27", "O -1.17 -3.46 -3.19", "O 2.01 -3.39 -3.11", "O 3.64 -0.89 -2.21", "O 0.18 -4.12 -0.62"]}, "run_times": ["the ground state of a slab in VASP, in PBEsol and then r²SCAN and then HSE06, with its answer to a field (179 atoms): 4,420 s on 16 vCPUs (AMD EPYC).", "a core hole of a slab in VASP, in PBEsol and then r²SCAN and then HSE06, 4 runs (179 atoms): 3,858 to 4,781 s each on 16 vCPUs (AMD EPYC)."]}